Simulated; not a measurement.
{"formula": "C21H30AgF6Sb", "space_group": "R3", "property": "spin–orbit splittings at the band edges", "method": {"name": "r²SCAN with spin–orbit coupling", "program": "dft", "known_error": "In our tests on 11 semiconductors with no atom heavier than tellurium, r²SCAN's split-off energies were typically 5% under the measured ones (in Carrier and Wei, arXiv:cond-mat/0403409), while its gaps are usually too narrow, and its spin splittings have had only one test against measurement (Sakano et al., arXiv:1205.3005)."}, "notes": ["The bands, and so the gap, were made self-consistent with spin–orbit coupling, with no atom moved.", "Coordinates of k are in the reciprocal axes of the conventional cell.", "The remaining notes are on the crystal's structure and ground state.", "r²SCAN+rVV10 puts Cu's and Ag's filled d levels too high, so such a compound's gap is typically 0.6 to 1.1 eV too narrow, and can close."], "values": {"r²SCAN_gap_without_the_coupling_eV": 3.81, "r²SCAN_gap_with_the_coupling_eV": 3.81, "valence_top_at": "near k = (0, 0, 0.38)", "conduction_bottom_at": "Γ", "valence_spin_splitting_meV": 8, "conduction_spin_splitting_meV": 0, "conduction_spin_splitting_coefficient_α_eV_Å": "under 0.05"}, "structure": {"cell": {"a": 11.29, "c": 13.881}, "sites": [["Ag", "3a", 0, 0, 0.0015], ["C", "9b", 0.0018, 0.2463, 0.5722], ["C", "9b", 0.0829, 0.4048, 0.5609], ["C", "9b", 0.0961, 0.8847, 0.594], ["C", "9b", 0.1054, 0.751, 0.5932], ["C", "9b", 0.1324, 0.4542, 0.6619], ["C", "9b", 0.1907, 0.7655, 0.681], ["C", "9b", 0.2135, 0.4236, 0.5118], ["Sb", "3a", 0, 0, 0.2834], ["H", "9b", 0.0073, 0.6568, 0.5873], ["H", "9b", 0.0264, 0.4471, 0.5254], ["H", "9b", 0.0267, 0.8791, 0.5373], ["H", "9b", 0.0653, 0.2609, 0.0486], ["H", "9b", 0.0574, 0.8989, 0.6626], ["H", "9b", 0.1189, 0.3768, 0.2952], ["H", "9b", 0.1339, 0.4167, 0.1717], ["H", "9b", 0.1483, 0.7282, 0.752], ["H", "9b", 0.1359, 0.0945, 0.8343], ["H", "9b", 0.1756, 0.8073, 0.4436], ["F", "9b", 0.0774, 0.9207, 0.2027], ["F", "9b", 0.1593, 0.0816, 0.3609]], "relaxed_in": "r²SCAN+rVV10", "starting_structure": "a measured one from the Crystallography Open Database"}, "ground_state": {"method": "r²SCAN+rVV10", "program": "dft", "energy_above_hull_meV_per_atom": 124, "magnetic_order": "none"}, "notes_on_the_results": {"notes": ["Without the coupling, neither edge is a threefold level that lies clear of the other bands, so no split-off energy is given.", "Spins at the valence edge: the band's two branches lie 8.1 meV apart. The edge lies 0.170 Å⁻¹ from Γ, where time reversal makes them meet, and 13 meV higher than the band there. That is more than the splitting, so the edge has been moved by something else, and no linear coefficient describes it. Close to Γ the band's branches part by 2αk, with α of 0.17 eV Å along [0 0 1] and next to nothing across it, which doesn't count as the edge's.", "Spins at the conduction edge: the band's two branches lie within 1 meV of each other. Near Γ they have no splitting that is linear in k, or one with a coefficient under 0.05 eV Å.", "The remaining notes are on the crystal's structure and ground state.", "Its volume ends 5% smaller than in the measured structure from which it began. The calculation leaves out thermal and zero-point expansion."]}, "run_times": {"this_property": ["r²SCAN single point, 2 runs (59 atoms): 5 s (3×3×3 k-mesh) and 23 s (81 k-points) on 16 vCPUs.", "r²SCAN single point with band energies, 4 runs (59 atoms, 3×3×3 k-mesh): from 10 s (bands at 1 k-point) to 37 s (bands at 37 k-points) on 16 vCPUs (Intel Xeon), summing to 86 s.", "r²SCAN+SOC single point with band energies (59 atoms, 3×3×3 k-mesh, with a search for the band edges over many further k-points): 98 s on 16 vCPUs (Intel Xeon).", "Together these used 57 vCPU-minutes."]}}